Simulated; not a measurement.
{"formula": "MgInGa2", "space_group": "Pmmn", "property": "electric field gradients and quadrupole couplings", "method": {"name": "r²SCAN", "program": "dft", "known_error": "In our tests on 74 crystals, 83 quadrupole couplings of various elements lay typically 10% from the measured ones, and within 25% four times in five, though small ones can be far off."}, "notes": ["The gradients are for atoms at rest. Vzz is the tensor's principal value of largest size. A coupling is the size of eQVzz/h, for the isotope's tabulated quadrupole moment Q (Stone, IAEA, INDC(NDS)-0833, 2021). A site's number counts its element's sites in the structure's order.", "Spin–orbit coupling is left out, which can move the gradients at and beside In. In our tests it moved some heavy elements' by next to nothing, and Bi's in Bi₂Se₃ by over half."], "caution": "Some of these results are doubtful; see the notes after them.", "structure": {"origin_choice": 2, "cell": {"a": 3.135, "b": 4.055, "c": 12.848}, "sites": [["Mg", "2a", 0.25, 0.25, 0.1718], ["In", "2a", 0.25, 0.25, 0.4181], ["Ga", "2a", 0.25, 0.25, 0.7181], ["Ga", "2a", 0.25, 0.25, 0.9462]], "relaxed_in": "r²SCAN", "starting_structure": "a calculated one from the Alexandria database"}, "values": {"sites": {"Mg": {"Vzz_1e21_V_per_m2": -0.28, "asymmetry": 0.02, "isotope": "25Mg", "quadrupole_coupling_size_MHz": 1.33, "highest_NQR_line_MHz": 0.399}, "In": {"Vzz_1e21_V_per_m2": 1.32, "asymmetry": 0.85, "isotope": "115In", "quadrupole_coupling_size_MHz": 24.6, "highest_NQR_line_MHz": 3.86}, "Ga1": {"Vzz_1e21_V_per_m2": -3.14, "asymmetry": 0.15, "Vzz_axis": "along b", "isotope": "69Ga", "quadrupole_coupling_size_MHz": 13.0, "highest_NQR_line_MHz": 6.5}, "Ga2": {"Vzz_1e21_V_per_m2": 2.95, "asymmetry": 0.24, "Vzz_axis": "along a (towards a neighbouring Ga)", "isotope": "69Ga", "quadrupole_coupling_size_MHz": 12.2, "highest_NQR_line_MHz": 6.16}}}, "ground_state": {"method": "r²SCAN", "program": "dft", "energy_above_hull_meV_per_atom": 109, "magnetic_order": "none"}, "notes_on_the_results": {"notes": ["By Löwdin's projections, Ga1's p orbital along the axis of Vzz holds 0.86 electrons, and the two across it 0.70 each on average; Ga2's p orbital along the axis of Vzz holds 0.68 electrons, and the two across it 0.81 each on average. These counts move charge from anions to cations, so they compare only between sites with like neighbours, and to about 0.03 electron. In our tests an imbalance of under 0.2 electron followed the gradient poorly.", "At Mg and In, a coarser mesh of k-points may change the gradient by up to a quarter, or by 0.04 × 10²¹ V/m² where it is small.", "Where the asymmetry is near 1, Vzz's sign and axis say little."]}, "run_times": {"this_property": ["r²SCAN single point with electric field gradients, 2 runs (8 atoms): 7 s (1,152 k-points) and 11 s (2,520 k-points) on 16 vCPUs (AMD EPYC).", "r²SCAN single point (8 atoms, 528 k-points): 45 s on 4 vCPUs (Intel Xeon).", "Together these used 7.8 vCPU-minutes."]}}